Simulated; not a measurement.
{"formula": "La2PtAu", "space_group": "Amm2", "property": "Bader charges", "method": {"name": "r²SCAN, with Bader's analysis of the density", "program": "our DFT code", "known_error": "In our tests on over 100 crystals, our DFT code's and VASP's mean charges of an element differed by 0.01 e in the median, and by about 0.3 e at most, in perchlorates, where our DFT code's match a calculation with all the electrons."}, "notes": ["A Bader charge is not an oxidation state: in a salt it's usually smaller, and in an alloy it also counts how the atoms share the space.", "Our own script averages the atoms' charges, and gives any maximum of the density on a bond between two like atoms of a non-metal or metalloid to those atoms.", "Electrons between the atoms, as in an electride, count as an atom's unless the density has a maximum there.", "The values leave out spin–orbit coupling."], "values": {"mean_charges_e": {"La": 1.5, "Pt": -1.6, "Au": -1.4}, "mean_basin_volumes_Å3": {"La": 22.6, "Pt": 30.7, "Au": 29.9}}, "structure": {"cell": {"a": 4.639, "b": 4.003, "c": 11.401}, "sites": [["La", "2a", 0, 0, 0], ["La", "2b", 0.5, 0, 0.2715], ["Pt", "2a", 0, 0, 0.7311], ["Au", "2b", 0.5, 0, 0.5492]], "relaxed_in": "r²SCAN", "starting_structure": "a calculated one from the Open Quantum Materials Database"}, "ground_state": {"method": "r²SCAN", "program": "our DFT code", "energy_above_hull_meV_per_atom": 13, "magnetic_order": "none"}, "notes_on_the_results": {"notes": ["The remaining notes are on the crystal's structure and ground state.", "The crystal lies 13 meV per atom above another structure of this formula, one from our own calculations in space group Pmma."]}, "run_times": {"this_property": ["Our DFT code, r²SCAN single point with Bader charges (4 atoms, 1,920 k-points): 61 s on 4 vCPUs (AMD EPYC)."]}}